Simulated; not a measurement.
{"formula": "Fe5Pt6Al", "space_group": "Cmmm", "property": "relaxed structure and formation energy", "method": {"name": "r²SCAN", "program": "our DFT code", "known_error": "On magnetic metals in our tests, it missed measured formation enthalpies by 0.08 eV per atom and volumes by 2% on average. Its competing phases and elements may have used any of our builds. Put on one zero, their energies agreed within 0.13 meV per atom in nine of ten, but about one magnetic run in fifty ended in another state."}, "notes": ["A learned potential took the relaxation's first steps, and DFT finished it. No distortion of lower symmetry was looked for, except any that an order of spins or orbitals brings, so the crystal may be unstable against one.", "The values with spin–orbit coupling rest on a further run, with no atom moved and the spins started along c. All the others leave it out. In our tests on six compounds, our DFT code and VASP differed by 0.01 eV per atom on average in the coupling's effect on the formation energy.", "The hull is built from a list of measured and predicted phases of these elements, in the same method. Most of those were relaxed by a learned potential and then loosely by DFT, which in a few left the potential's cell as it was.", "In our tests the cohesive energies of 22 transition metals missed by 0.4 eV per atom on average, and a compound carries its elements' errors in proportion.", "The states at the Fermi level are averaged over about 0.1 eV.", "A label such as Fe1 counts that element's sites, in the structure's order.", "The formation energy is relative to ferromagnetic bcc Fe, fcc Pt and fcc Al.", "Our list of phases has no other structure of this formula, so none was compared.", "r²SCAN puts the magnetic metals Cr, Fe and Co too low in energy beside many of their compounds, so one that has been made can seem unstable, most of all where that element is among its competing phases. In our tests, the formation energies of CoSb, Co₂P, Zr₂Co, HfCo₂, FeGe, FeSi and Cr₃Si lay about 0.1 to 0.2 eV per atom above measured ones, but those of Pt's alloys with Cr or Fe (CrPt₃, FePt, FePt₃ and Fe₃Pt) lay about as far below.", "r²SCAN can give a metal moments that are too large, or that the real one lacks, and can choose the wrong order."], "values": {"formation_energy_eV_per_atom": -0.463, "energy_above_hull_meV_per_atom": 6, "cohesive_energy_eV_per_atom": 5.55, "band_gap_eV": 0.0, "states_at_fermi_level_per_eV_per_atom": 0.53, "unenhanced_sommerfeld_coefficient_mJ_per_K2_per_mol_of_atoms": 1.24, "density_g_per_cm3": 14.62, "volume_Å3_per_atom": 13.97, "magnetic_order": "ferromagnetic", "kind_of_order_is_decided_in_this_method": true, "net_moment_μB_per_formula_unit": 17.77, "formation_energy_with_spin_orbit_eV_per_atom": -0.446, "band_gap_with_spin_orbit_eV": 0.0, "states_at_fermi_level_with_spin_orbit_per_eV_per_atom": 0.54, "dimensions_of_bonding": 3, "is_polar": false, "nearest_neighbours_Å": {"Fe–Fe": 2.61, "Pt–Al": 2.61, "Fe–Pt": 2.62}, "neighbours": {"Fe1": "8 Pt (4 at 2.66 and 4 at 2.75 Å) and 4 Fe at 2.73 Å [cuboctahedron]", "Fe2": "8 Pt (4 at 2.66, 2 at 2.69 and 2 at 2.72 Å) and 4 Fe (2 at 2.73 and 2 at 2.82 Å) [cuboctahedron]", "Fe3": "2 Fe at 2.61 Å, 8 Pt (2 at 2.62 and 6 at 2.70 Å) and 2 Al at 2.84 Å [cuboctahedron]", "Pt1": "2 Al at 2.61 Å, 6 Fe (2 at 2.70, 2 at 2.72 and 2 at 2.75 Å) and 4 Pt at 2.76 Å [cuboctahedron]", "Pt2": "7 Fe at 2.62 to 2.70 Å, 1 Al at 2.70 Å and 4 Pt at 2.76 Å [cuboctahedron]", "Al": "8 Pt (4 at 2.61 and 4 at 2.70 Å) and 4 Fe at 2.84 Å [cuboctahedron]"}, "shortest_distances_of_other_pairs_Å": {"Al–Al": 3.9}, "lowest_mixture_of_other_formulas": [{"formula": "FePt", "space_group": "P4/mmm", "share_of_atoms": 0.833, "formation_energy_eV_per_atom": -0.341, "structure_is_from": "the Materials Project"}, {"formula": "PtAl", "space_group": "P2_13", "share_of_atoms": 0.167, "formation_energy_eV_per_atom": -1.11, "structure_is_from": "the Materials Project"}], "energy_above_that_mixture_meV_per_atom": 6}, "structure": {"cell": {"a": 3.899, "b": 11.724, "c": 7.337}, "sites": [["Fe", "2a", 0, 0, 0], ["Fe", "4i", 0, 0.3369, 0], ["Fe", "4j", 0, 0.3238, 0.5], ["Pt", "4l", 0, 0.5, 0.264], ["Pt", "8n", 0, 0.1667, 0.246], ["Al", "2d", 0, 0, 0.5]], "relaxed_in": "r²SCAN", "before_relaxation": {"source": "a calculated one from the Alexandria database", "space_group": "Cmmm", "cell": {"a": 3.898, "b": 11.742, "c": 7.415}, "sites": [["Fe", "2a", 0, 0, 0], ["Fe", "4i", 0, 0.3355, 0], ["Fe", "4j", 0, 0.3241, 0.5], ["Pt", "4l", 0, 0.5, 0.26], ["Pt", "8n", 0, 0.1669, 0.2469], ["Al", "2d", 0, 0, 0.5]]}}, "notes_on_the_results": {"notes": ["The relaxed crystal is itself among the listed phases, one from Alexandria."]}, "run_times": {"relaxation_and_ground_state": ["The learned potential PET-OMat, first guess at the structure, which DFT may not use (12 atoms): 9 s on 4 vCPUs (AMD EPYC).", "Our DFT code, r²SCAN single point, 2 runs (12 atoms): 17 s (60 k-points, spin-polarised) and 17 s (300 k-points, light settings) on 4 vCPUs (AMD EPYC).", "Our DFT code, r²SCAN single point, 30 runs (spin-polarised): from 9 s (12 atoms, 300 k-points, light settings) to 54 s (24 atoms, 150 k-points, light settings) on 16 vCPUs (AMD EPYC), summing to 12 min.", "Our DFT code, r²SCAN relaxation, 5 runs (spin-polarised): from 17 s (12 atoms, 240 k-points, 5 steps) to 71 s (24 atoms, 120 k-points, 10 steps) on 16 vCPUs (AMD EPYC), summing to 3.3 min.", "Our DFT code, r²SCAN single point (24 atoms, 150 k-points, spin-polarised, light settings): 63 s on 16 vCPUs (AMD EPYC).", "Our DFT code, r²SCAN single point with band energies (12 atoms, 540 k-points, bands at 204 k-points, spin-polarised): 46 s on 16 vCPUs (AMD EPYC).", "Our DFT code, r²SCAN single point with density of states (12 atoms, 108 k-points, 864-point k-mesh for the density of states, spin-polarised): 35 s on 16 vCPUs (AMD EPYC).", "Our DFT code, r²SCAN+SOC single point with density of states (12 atoms, 108 k-points, 864-point k-mesh for the density of states): 53 s on 16 vCPUs (AMD EPYC).", "Together these used 4.9 vCPU-hours."]}}